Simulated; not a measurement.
{"formula": "RbFeMo2O8", "space_group": "P-3m1", "property": "the optical frequencies, with the atoms that move in each", "method": {"name": "lattice dynamics at Γ, starting from the crystal as relaxed in r²SCAN+rVV10", "program": "our DFT code", "run_in": "r²SCAN+rVV10", "as_run": ["Our DFT code calculated the vibrations at Γ from displacements in r²SCAN+rVV10, for the relaxed crystal, in its magnetic order and averaged over that order's domains."], "in_general": "The harmonic frequencies at the zone centre of the primitive cell are calculated in the ground state's own method and magnetic order, for a metal or an insulator. They leave out the longitudinal shift, anharmonicity and the rest of the zone, so they can't show that a crystal is stable. Against 15 or more crystals' measurements, r²SCAN's and HSE06's highest frequency was typically 2 or 3% off, more if soft. Our DFT code gives the force constants, or VASP the forces on displaced atoms, from which our own scripts take them. The scripts impose the crystal's symmetry and the acoustic sum rule, and find the modes.", "caveats": ["An imaginary frequency means that in r²SCAN+rVV10 the crystal would distort along that vibration."]}, "notes": ["Our DFT code calculated the vibrations at Γ from displacements in r²SCAN+rVV10, for the relaxed crystal, in its magnetic order and averaged over that order's domains."], "caution": "Some of these results are doubtful; see the notes after them.", "values": {"lowest_optical_vibration_at_Γ_in_cm⁻¹": -50, "highest_vibration_at_Γ_without_the_longitudinal_shift_in_cm⁻¹": 979}, "structure": {"cell": {"a": 5.681, "c": 7.297}, "sites": [["Rb", "1a", 0, 0, 0], ["Fe", "1b", 0, 0, 0.5], ["Mo", "2d", "1/3", "2/3", 0.2619], ["O", "2d", "1/3", "2/3", 0.0257], ["O", "6i", 0.1618, 0.8382, 0.3385]], "relaxed_in": "r²SCAN+rVV10", "starting_structure": "a calculated one from the Materials Project"}, "notes_on_the_results": {"notes": ["Optical vibrations at Γ in cm⁻¹, each with the element that has the largest share of its kinetic energy: 50i (100% O), 70 (×2, 71% O), 70 (×2, 76% Rb), 124 (100% O), 127 (80% Rb), 150 (×2, 91% O), 153 (×2, 72% O), 158 (77% Mo), 229 (×2, 75% Fe), 265 (55% Fe), 295 (×2, 96% O), 337 (×2, 92% O), 346 (×2, 86% O), 359 (64% O), 365 (×2, 71% O), 367 (96% O), 767 (×2, 79% O), 794 (×2, 80% O), 878 (83% O), 945 (81% O), 968 (98% O), 979 (100% O). In a polar crystal these are the transverse frequencies.", "An imaginary frequency means that in r²SCAN+rVV10 the crystal would distort along that vibration. Moving the atoms along the vibration at 50i cm⁻¹ would lower the space group to P-3.", "By site, the lowest vibration's kinetic energy is 100% O2.", "With an imaginary vibration, no element's frequency in step with its copies is given, nor the root mean square of all."]}, "run_times": {"this_calculation": ["Our DFT code, r²SCAN+rVV10 finite-difference Γ-point phonons with their ground state (24 atoms, 45 k-points, spin-polarised): 75 min on 16 vCPUs (AMD EPYC)."]}}